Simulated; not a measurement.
{"formula": "Ca0.875Sr0.125V4O9", "space_group": "P4/n", "property": "random alloy", "of": {"alloy": "Ca1-xSrxV4O9", "x": 0.125}, "method": {"name": "r²SCAN+U (U = 1 eV on V) on a special quasirandom cell of 112 atoms, at 0 K and without the entropy of mixing; the gap is HSE06's without spin–orbit coupling, from that cell's highest filled level to its lowest empty one", "program": "The DFT code, and icet 4.0 for the arrangement", "known_error": "In our tests on seven magnetic oxides of Ti or V, HSE06's gap was 0.9 to 2.2 eV wider than the measured one."}, "notes": ["The gap is that of one small arrangement, whose outermost levels may lie on a few atoms, so it can differ in a larger cell.", "In our tests two codes' mixing energies differed by up to 1.3 meV per atom, which here would be 0.17 eV in the interaction parameter.", "HSE06 can hold up the moments of an open d shell, and open a false gap in a compound that is really a metal, or make a real gap far too wide.", "r²SCAN+U can choose the wrong magnetic order for an end member, or give one to a crystal that really has none.", "The cell holds a single Sr atom, so it shows an isolated impurity and no clusters.", "The distances are means over each shared site's 8 nearest atoms.", "The formation energy is relative to fcc Ca, fcc Sr (ferromagnetic in r²SCAN, unlike the real metal; the moments lower that metal by about 8 meV per Sr atom), V's fitted energy and O₂'s fitted energy."], "caution": "Some of these results are doubtful; see the notes after them.", "values": {"band_gap_eV": 3.98, "mixing_energy_meV_per_atom": 0.7, "interaction_parameter_eV_per_shared_site": 0.095, "formation_energy_eV_per_atom": -2.655, "net_spin_moment_μB_per_atom": 0.0, "mean_sizes_of_spin_moments_in_atomic_spheres_μB": {"V": 0.7}, "density_g_per_cm3": 3.76, "volume_Å3_per_atom": 12.42, "volume_above_vegards_law_percent": -0.3, "mean_nearest_neighbour_distances_Å": {"Ca–O": 2.44, "Sr–O": 2.54}}, "structure": {"origin_choice": 2, "cell": {"a": 8.312, "c": 5.034}, "sites": [[{"Ca": 0.875, "Sr": 0.125}, "2c", 0.25, 0.25, 0.3387], ["V", "8g", 0.0369, 0.6588, 0.1296], ["O", "2a", 0.25, 0.75, 0], ["O", "8g", -0.001, 0.3232, 0.5576], ["O", "8g", 0.0432, 0.143, 0.0329]], "relaxed_in": "r²SCAN+U", "starting_structure": "one between the relaxed CaV4O9 and SrV4O9, both begun in the structure of CaV4O9, which is a measured one from the Crystallography Open Database"}, "ground_state": {"method": "r²SCAN+U", "program": "dft", "energy_above_hull_meV_per_atom": 10}, "notes_on_the_results": {"notes": ["Among measured and predicted phases the hull is of CaV2O5 (Pmmn), VO2 (P2_1/c), Sr2V3O9 (Cc) and V5O9 (P1), and lies 9 meV per atom below the end members in this structure, from which the mixing energy is taken.", "The cell's spins were started in the antiferromagnetic order that was found for CaV4O9, with its ions' orbitals filled as in the end members. No other start was tried, so a lower state may exist, and a real alloy's spins may be disordered. The mixing energy is taken from each end member's own lowest state, which for SrV4O9 is antiferromagnetic.", "A U can give moments to a compound with one d electron that really has none, as it does the metal SrVO₃, and VO₂, whose ions really pair. An end member here has similarly small moments, so the alloy's values may share that doubt.", "The structure is the supercell's average, in CaV4O9's symmetry, and the atoms lie up to 0.11 Å from its sites. A learned potential took the relaxation's first steps, and DFT finished it."]}, "run_times": {"this_property": ["The learned potential PET-OMat, first guess at the structure, which DFT may not use, 2 runs (28 atoms): 14 to 18 s each on 4 vCPUs.", "r²SCAN+U single point, 15 runs: from 8 s (28 atoms, 24 k-points, light settings) to 93 s (28 atoms, 128 k-points, spin-polarised) on 4 vCPUs, summing to 6.7 min.", "r²SCAN+U single point, 23 runs (spin-polarised): from 10 s (28 atoms, 24 k-points, light settings) to 74 s (28 atoms, 128 k-points) on 16 vCPUs (AMD EPYC), summing to 7.0 min.", "r²SCAN+U search for the lowest filling of the orbitals, 5 runs (spin-polarised, light settings): from 29 s to 86 s (both of those: 28 atoms, 8 k-points) on 4 vCPUs (Intel Xeon), summing to 4.3 min.", "r²SCAN+U relaxation, 3 runs (spin-polarised): from 16 s (28 atoms, 24 k-points, 7 steps) to 34 s (28 atoms, 24 k-points, 5 steps) on 16 vCPUs (AMD EPYC), summing to 71 s.", "r²SCAN+U single point with band energies (56 atoms, 64 k-points, bands at 29 k-points, spin-polarised): 5 s on one H100 GPU.", "r²SCAN+U single point with band energies (56 atoms, 64 k-points, bands at 11 k-points, spin-polarised): 1.8 min on 4 vCPUs (Intel Xeon 6975P-C).", "r²SCAN+U single point, 11 runs (28 atoms): from 12 s (24 k-points, light settings) to 33 s (24 k-points, spin-polarised, light settings) on 4 vCPUs (Intel Xeon), summing to 4.7 min.", "r²SCAN+U single point, 30 runs (spin-polarised): from 9 s (28 atoms, 24 k-points, light settings) to 8.6 min (112 atoms, 36 k-points) on 16 vCPUs (Intel Xeon), summing to 18 min.", "r²SCAN+U relaxation, 5 runs (spin-polarised): from 16 s (28 atoms, 16 k-points, 6 steps) to 3.7 min (112 atoms, 8 k-points, 5 steps) on 16 vCPUs (Intel Xeon), summing to 4.9 min.", "r²SCAN+U single point with band energies, 4 runs (spin-polarised): from 57 s (28 atoms, 128 k-points, bands at 48 k-points) to 26 min (112 atoms, 36 k-points, bands at 49 k-points) on 16 vCPUs (Intel Xeon), summing to 42 min.", "The learned potential PET-OMat, relaxations of the shaken end members, with the choice of their supercell (112 atoms): 40 s on 4 vCPUs (Intel Xeon).", "icet and the learned potential PET-OMat, search for a special quasirandom structure, and its relaxation to start DFT from (112 atoms): 40 s on 4 vCPUs (Intel Xeon).", "HSE06 single point with band energies (112 atoms, 4 k-points, bands at 1 k-point, spin-polarised): 6.1 min on 32 vCPUs (Intel Xeon).", "Together these used 24 vCPU-hours and 5 s of an H100.", "Its runs, timed or not, include those on its pure end members."]}}